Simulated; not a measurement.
{"material": "amorphous Si₆₀H₂₇C₁₃ at 1.908 g/cm³", "nominal_atomic_percent": {"C": 13.0, "H": 27.0, "Si": 60.0}, "how_its_cells_were_made": "Learned potentials (NEPs) cooled 6 melts of about 123 atoms (starting temperature 2700 to 3200 K) at 5.9 to 110 K/ps, at the stated density. Of several coolings of each, the amorphous one of lowest energy was annealed by the learned potential PET-MAD. The amorphous ones were 6 from NEP89. VASP, in r²SCAN+rVV10 without spin, then relaxed each glass's atoms at 0 K. Springs hindered gas molecules from forming while it was hot. The density is an input. So fast a quench leaves far more dangling bonds than a real film has, and the composition may really crystallise or unmix.", "caution": "Some of these results are doubtful; see the notes after them.", "remarks": ["Some of these results are doubtful; see the notes after them."], "cell": "Number 3 of 6. One cell's values scatter about the glass's.", "atoms_in_the_cell": {"C": 16, "H": 34, "Si": 75}, "structure": {"method": "A learned potential's quench, last relaxed in r²SCAN+rVV10 by our DFT code.", "cubic_cell_side_angstrom": 12.662, "positions_angstrom": {"C": [[5.63, 5.37, 5.22], [8.67, 9.99, 11.77], [10.69, 6.08, 5.1], [8.13, 8.02, 6.58], [7.7, 5.36, 2.98], [8.56, 12.35, 5.69], [7.54, 10.95, 12.26], [9.44, 0.67, 5.91], [6.49, 5.2, 2.42], [9.29, 1.93, 6.69], [4.93, 7.61, 3.06], [3.5, 3.21, 8.29], [3.47, 3.09, 9.57], [6.88, 2.45, 6.02], [8.05, 2.78, 6.58], [5.49, 8.34, 2.07]], "H": [[9.63, 10.26, 12.24], [5.65, 5.06, 8.93], [7.54, 12.37, 6.07], [6.77, 1.42, 5.68], [9.24, 11.72, 2.35], [10.1, 6.8, 1.99], [9.03, 7.7, 7.1], [10.14, 2.59, 6.45], [8.62, 5.11, 2.46], [11.14, 5.08, 5.2], [8.21, 3.81, 6.93], [7.9, 2.24, 3.66], [10.59, 6.3, 4.03], [6.66, 5.72, 5.39], [9.27, 3.29, 1.99], [6.38, 2.36, 10.02], [4.2, 10.22, 3.24], [7.86, 5.75, 3.98], [11.37, 9.85, 2.28], [7.92, 9.06, 6.85], [10.45, 0.51, 5.54], [5.33, 12.15, 5.56], [4.21, 3.53, 10.25], [9.69, 6.04, 5.54], [5.0, 5.82, 5.99], [4.43, 8.2, 3.83], [8.27, 7.96, 5.5], [7.64, 11.12, 0.68], [8.86, 11.47, 5.14], [10.26, 2.69, 4.06], [5.62, 8.71, 5.42], [7.09, 1.53, 1.39], [7.29, 7.39, 6.89], [5.4, 9.42, 2.21]], "Si": [[2.97, 6.34, 12.34], [10.96, 9.13, 9.26], [3.04, 11.09, 2.89], [0.13, 1.89, 0.13], [10.51, 3.3, 9.82], [5.77, 2.24, 1.28], [1.26, 10.43, 9.7], [2.53, 12.42, 9.9], [0.76, 0.44, 3.61], [1.9, 6.74, 10.27], [12.13, 0.28, 1.71], [4.37, 1.13, 12.43], [6.4, 9.92, 9.62], [4.78, 9.14, 6.56], [0.48, 1.81, 7.59], [12.2, 10.7, 7.99], [2.25, 4.53, 0.99], [9.75, 1.43, 8.51], [2.37, 2.4, 12.61], [1.39, 7.18, 5.27], [0.84, 5.5, 8.57], [1.09, 10.85, 4.15], [2.47, 8.71, 6.67], [6.31, 4.49, 0.69], [11.88, 0.4, 11.2], [1.79, 5.15, 6.32], [8.33, 4.88, 12.34], [8.15, 6.42, 10.51], [11.78, 0.26, 8.71], [2.54, 1.34, 5.89], [0.3, 2.03, 5.25], [12.11, 9.28, 3.46], [3.12, 0.63, 3.64], [3.44, 3.42, 6.54], [5.06, 5.79, 3.47], [3.24, 4.3, 3.1], [0.27, 5.02, 2.27], [0.81, 7.37, 2.89], [11.6, 6.95, 8.34], [9.24, 2.26, 3.05], [5.06, 8.3, 8.74], [0.07, 11.38, 0.01], [0.37, 7.59, 11.82], [6.11, 12.11, 8.77], [11.78, 4.0, 0.39], [1.36, 10.71, 6.47], [3.85, 11.54, 11.87], [8.31, 8.15, 12.19], [8.79, 10.02, 9.84], [7.77, 12.63, 11.38], [11.1, 9.59, 5.59], [5.48, 3.48, 5.37], [9.67, 6.62, 0.57], [4.91, 11.5, 6.84], [11.41, 5.97, 11.82], [1.99, 2.19, 10.32], [2.69, 8.59, 9.06], [10.22, 5.66, 9.7], [2.27, 10.54, 0.67], [5.22, 6.1, 12.01], [11.75, 7.35, 6.02], [8.41, 12.27, 9.15], [6.08, 8.06, 0.31], [2.82, 12.32, 7.49], [4.64, 2.44, 3.33], [5.85, 1.06, 10.56], [1.93, 8.11, 0.88], [9.85, 0.34, 1.9], [5.93, 6.29, 9.74], [12.25, 9.63, 11.19], [9.7, 0.84, 12.28], [5.84, 10.15, 11.84], [9.84, 3.14, 12.06], [1.12, 4.03, 4.32], [0.16, 3.36, 9.28]]}}, "density": {"method": "It's an input.", "g_per_cm3": 1.91}, "pressure": {"method": "The static pressure at that density, in r²SCAN+rVV10 by our DFT code.", "known_error": "It was within 1.5 GPa of VASP's in 19 films. It depends on the quench, and isn't a prediction of a deposited film's stress.", "gpa": -0.3}, "thermal_conductivity": {"method": "Calculated by the harmonic theory of Allen and Feldman, in r²SCAN+rVV10 without spin, by our plane-wave PAW DFT code. That relaxed the cell's atoms again at its volume, to 0.003 eV/Å, and found its force constants by perturbation theory, at 500 eV and the k-point (¼, ¼, ¼). They were interpolated to 4×4×4 wavevectors, with the long-ranged forces of the Born charges. A mode's diffusivity sums its couplings to the others by the heat flux, and we gave that sum's delta function a Gaussian's standard deviation of 1.1 meV, which is four spacings of the lower half of the modes. The modes have Bose–Einstein statistics, and the structure is frozen at every temperature. Anharmonicity, the long free paths of sound waves, any electrons' heat and a film's interfaces are left out.", "known_error": "It failed its check, and can read far too low. For 17 films of silicon nitride, silicon and carbon at room temperature, it gave a median 0.7 of the measured value, and 0.4 to 1.0 for eight in ten. It told them apart no better than one constant does. Hydrogenated silicon came out at a third of the measured value, and a bulk diamond-like carbon at under a tenth. Three carbon films read 0.8 to 1.5 at room temperature, and 0.4 to 0.9 at 100 K.", "at_300_k_w_per_m_k": 0.504, "along_x_y_and_z_at_300_k_w_per_m_k": [0.47, 0.557, 0.486], "by_temperature_w_per_m_k": {"100 K": 0.309, "150 K": 0.4, "200 K": 0.453, "250 K": 0.484, "300 K": 0.504, "400 K": 0.527, "500 K": 0.538, "600 K": 0.545}}, "dielectric_response": {"method": "Perturbation theory in r²SCAN+rVV10 by our DFT code, on a shifted 2×2×2 mesh, with the ions' part from the harmonic modes at Γ. One soft mode can dominate that part in a cell.", "known_error": "These weren't checked against measurements, and defect levels in a quenched cell's gap can inflate them. In 16 cells the electronic constant was a median 7% above that of a method in VASP, and the static one 11%.", "electronic_dielectric_constant": 11.8, "static_dielectric_constant": 13.2, "mean_born_charges_e": {"C": -0.74, "H": -0.18, "Si": 0.24}}, "notes_on_the_results": {"caution": ["Some or all of this glass's cells have partly unmixed, into domains about as wide as a cell. So the values can depend on the cell's size, and needn't be a uniform glass's."], "remarks": ["The cells together hold free molecules, which a real film might lose: 7 CH4."]}, "run_times": ["r²SCAN+rVV10 relaxation, perturbation theory with a field and Allen–Feldman sums in our DFT code (125 atoms): 2,118 s on 16 vCPUs (AMD EPYC)."]}